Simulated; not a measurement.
{"formula": "AcHS", "space_group": "P6_3/mmc", "property": "relaxed structure and formation energy", "method": {"name": "r²SCAN", "program": "dft", "known_error": "On compounds other than oxides and halides in our tests, it missed measured formation enthalpies by 0.06 eV per atom and volumes by 1.6% on average."}, "notes": ["A learned potential took the relaxation's first steps, and DFT finished it. No distortion of lower symmetry was looked for, except any that an order of spins or orbitals brings, so the crystal may be unstable against one.", "The values with spin–orbit coupling rest on a further run, with no atom moved. All the others leave it out.", "The hull is built from a list of measured and predicted phases of these elements, in the same method. Most of those were relaxed by a learned potential and then loosely by DFT, which in a few left the potential's cell as it was.", "The formation energy leaves out zero-point energy, which matters with so much hydrogen.", "The formation energy is relative to fcc Ac, H₂ molecules and orthorhombic S₈.", "Our list of phases has no other structure of this formula, so none was compared.", "Actinium has no stable isotope, so this crystal is radioactive.", "The gap in r²SCAN is typically 20 to 30% too narrow, by our tests."], "structure": {"cell": {"a": 4.233, "c": 7.865}, "sites": [["Ac", "2c", "1/3", "2/3", 0.25], ["H", "2d", "1/3", "2/3", 0.75], ["S", "2a", 0, 0, 0]], "relaxed_in": "r²SCAN", "before_relaxation": {"source": "a calculated one from the Alexandria database", "space_group": "P6_3/mmc", "cell": {"a": 4.229, "c": 7.814}, "sites": [["Ac", "2c", "1/3", "2/3", 0.25], ["H", "2d", "1/3", "2/3", 0.75], ["S", "2a", 0, 0, 0]]}}, "values": {"formation_energy_eV_per_atom": -1.843, "energy_above_hull_meV_per_atom": 0, "cohesive_energy_eV_per_atom": 4.78, "band_gap_eV": 2.91, "gap_is_direct": false, "least_direct_gap_eV": 3.13, "density_g_per_cm3": 7.08, "volume_Å3_per_atom": 20.34, "magnetic_order": "none", "formation_energy_with_spin_orbit_eV_per_atom": -1.839, "band_gap_with_spin_orbit_eV": 2.83, "least_direct_gap_with_spin_orbit_eV": 3.13, "dimensions_of_bonding": 3, "is_polar": false, "nearest_neighbours_Å": {"Ac–H": 2.44, "Ac–S": 3.14}, "neighbours": {"Ac": "3 H at 2.44 Å and 6 S at 3.14 Å", "H": "3 Ac at 2.44 Å", "S": "6 Ac at 3.14 Å"}, "lowest_mixture_of_other_formulas": [{"formula": "Ac2H4S", "space_group": "R-3m", "share_of_atoms": 0.583, "formation_energy_eV_per_atom": -1.191, "structure_is_by_analogy": true}, {"formula": "Ac2S3", "space_group": "Pnma", "share_of_atoms": 0.417, "formation_energy_eV_per_atom": -2.536, "structure_is_by_analogy": true}], "energy_above_that_mixture_meV_per_atom": -92}, "notes_on_the_results": {"notes": ["Through its 3 H and 6 S, Ac shares faces with 6 Ac, edges with 6 Ac, and corners with 6 Ac.", "The relaxed crystal is itself among the listed phases, one from Alexandria.", "No moments survive from a start with parallel spins.", "The band gap is indirect, from M to Γ. The least direct gap lies at Γ."]}, "run_times": {"relaxation_and_ground_state": ["The learned potential PET-MAD, first guess at the structure, which DFT may not use (6 atoms): 14 s on 4 vCPUs (Intel Xeon).", "r²SCAN single point, 3 runs (6 atoms): from 3 s (75 k-points) to 8 s (81 k-points, spin-polarised) on 4 vCPUs (AMD EPYC), summing to 15 s.", "r²SCAN relaxation (6 atoms, 81 k-points, 5 steps): 10 s on 4 vCPUs (AMD EPYC).", "r²SCAN single point with band energies, 2 runs (6 atoms, 108 k-points): 3 s (bands at 8 k-points) and 5 s (bands at 65 k-points) on 4 vCPUs (AMD EPYC).", "r²SCAN+SOC single point with band energies (6 atoms, 75 k-points, bands at 10 k-points): 14 s on 4 vCPUs (AMD EPYC).", "Together these used 4.1 vCPU-minutes."]}}